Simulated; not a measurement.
{"title": "HF breaking the last Si–N back bond of (*N)SiF₃, on amorphous Si₃N₄ with 4.3 F and 4.3 NH per nm² (after 2 HF), at site 1", "sort": "cleavage of the last back bond", "process": "chemical etching, by neutral molecules or atoms in a vacuum, with no ions, light or solvent", "equation": "(*N)SiF₃ + HF(g) → *NH + SiF₄(g)", "notation": "A star marks an atom that is bound to the rest of the solid, a dot a dangling bond, and (g) one molecule or atom in the gas.", "surface": "amorphous Si₃N₄ with 4.3 F and 4.3 NH per nm². The surface had already been through (*N)₃SiF + HF(g) → (*N)₂SiF₂ + *NH. Then came (*N)₂SiF₂ + HF(g) → (*N)SiF₃ + *NH. Each earlier step gave the lowest such product that a search found, whatever its barrier. The values are those of this slab's site 1 alone, and a glass's other sites can differ widely, even with the same formula.", "molecules": ["HF, hydrogen fluoride"], "series": [{"series": "A molecule breaks one of a surface atom's bonds (the proton's relay: none; the surface: amorphous Si₃N₄ with 4.3 F and 4.3 NH per nm²; the site: 1; the bond: to *N (a back bond); the atom's end groups: F₃; the atom's bonds to the solid: 1; the earlier steps: 2 × HF)", "what_changes": "the etchant", "here": "HF"}, {"series": "A molecule breaks one of a surface atom's bonds (the etchant: HF; the surface: amorphous Si₃N₄ with 4.3 F and 4.3 NH per nm²; the site: 1; the bond: to *N (a back bond); the atom's end groups: F₃; the atom's bonds to the solid: 1; the earlier steps: 2 × HF)", "what_changes": "the proton's relay", "here": "none"}, {"series": "A molecule breaks one of a surface atom's bonds (the etchant: HF; the proton's relay: none; the atom's end groups: F₃; the atom's bonds to the solid: 1; the earlier steps: 2 × HF; the kind of bond: one to the solid)", "what_changes": "the surface and its site", "here": "amorphous Si₃N₄ with 4.3 F and 4.3 NH per nm²; site 1; (*N)SiF₃; bond to *N (a back bond)"}, {"series": "A molecule breaks one of a surface atom's bonds (the etchant: HF; the proton's relay: none; the surface: amorphous Si₃N₄ with 4.3 F and 4.3 NH per nm²; the site: 1; the atom's end groups at first: F; the kind of bond: one to the solid; the earlier steps' gas: HF)", "what_changes": "the number of earlier steps on that atom", "here": "2, (*N)SiF₃, bond to *N (a back bond)"}], "method": {"slab": "The slab was cut from a glass that learned NEP potentials quenched from the melt, and that r²SCAN+rVV10 relaxed to zero stress. Its lower part is held, and the cut bonds there are capped with H. The learned PET-MAD-S 1.6 annealed both the glass and the slab's top, and r²SCAN+rVV10 then chose among several forms. For this record DFT relaxed all but the 39 held atoms of the slab's 99 (Si₃₁N₄₁H₂₀F₇), in a periodic cell of 10.73 by 10.87 Å at 87° (1.16 nm²) that is 25 Å high. The cell's sides and the held atoms' places were set beforehand, with our DFT code, another plane-wave PAW code.", "dft": "Plane-wave PAW DFT in VASP 6.6.1, with a cutoff of 500 eV, the Γ point alone, Gaussian smearing of 0.01 eV and a dipole correction. Each gas is one molecule in a box, at the same cutoff. The PAW datasets are VASP's F_GW_new, H_GW, N_GW_new and Si, whose projectors are applied in real space on slabs. Structures were converged on r²SCAN+rVV10's own forces, to 0.03 eV/Å unless a doubt says otherwise, by our optimiser, in which a learned potential only chooses the next point. A few later relaxations took BFGS steps instead. Each energy is then a single point from a fresh start, with its total moment held at a whole number. Where a closed shell on a slab had orbitals that polarise easily, or a narrow gap, a start with opposed moments was tried too, and a triplet if that won, if the gap was narrow or, in r²SCAN+rVV10, if one atom had filled and empty levels close together. A molecule with a small gap was tried at other total moments. Other methods began from r²SCAN+rVV10's moments, and on a slab kept an open shell's total. The lowest state is given, and that search can miss a lower one. The values in HSE06-D3(BJ), rev-vdW-DF2 and RPBE are such single points on r²SCAN+rVV10's structures, and not those methods' own minima or saddles. RPBE has no dispersion term, so can put a state that dispersion binds, as it does a large adsorbed molecule, far too high. Short launches in RPBE start each run, seed its spins, and print the charges of r²SCAN+rVV10's orbitals, which they then hold still. Their energies and forces, of which VASP can warn, aren't used. HSE06's exact exchange is on VASP's coarser grid (PRECFOCK = Fast), which by an estimate puts about 1% of such cases off by 0.02 to 0.05 eV, or over 10% of a small value.", "search": "Paths were searched with the potential PET-MAD (PET-MAD-S 1.6, learned from r²SCAN without spin), with D3(BJ) added. From 1 choice of reacting atoms it relaxed 95 poses with the bonds half made, tried to climb from 1 of them to saddles, and drove the bonds from 10 other starts, and found 11 paths, repeats included. 3 of the lowest paths were then tried in DFT. The record gives one that runs downhill from the gas if there is one, and otherwise the lowest, preferring those without side reactions. Each saddle has a negative curvature in DFT, and was followed down on both sides. A lower path, or another reaction altogether, may exist. Any barrier between the gas and the path's start wasn't searched for in DFT. Beside those counts, a second search from 21 new starts, with another learned potential, offered DFT two further paths. The path that is given came from it. The lowest product was also sought by a second search, from new starts. DFT also relaxed an adsorbed form that was built from a like step's. That gave the adsorbed complex.", "zero_point_terms": "They are harmonic, from the vibrations of 9 atoms at and around the reacting bonds, with all the others held. DFT's are from central differences of 0.03 Å, which soften the turning of an X–H, so that a free H₂'s or HF's reads up to about 200i cm⁻¹. "}, "known_errors": ["Where 17 saddles from the same search were set against experiments, mostly for small molecules on silicon and metals, r²SCAN+rVV10's energy from the gas was off by 0.38 eV on average (70% of their mean size), and too low in 16. Against seven measured activation energies of eliminations from silanes, halodisilanes and germanes in the gas, r²SCAN+rVV10 with zero-point terms was off by 0.18 eV on average (8%), and missed our mark on the changes between like reactions (0.28 eV off, or about 100% of their mean size). On those molecules ωB97M-V (7%) and CCSD(T) (5%) met our marks. The highest step of one atom's removal didn't predict the measured activation energies of eight whole etches of Si and SiO₂, and missed our mark. Three of those, all by halogens or their atoms, had a stage for which no path to a stable product was found, and the other five were off by 0.8 eV on average (about 80%). These checks, and any counts of repeated searches, are from calculations in our DFT code, another code. The quickest 26 of 28 steps that were searched afresh in both codes had the same sort of outcome, though in one a search found only a part of the path. Their r²SCAN+rVV10 barriers and other energies differed by a mean 0.018 eV (under 2%), and by at most 0.05 eV but for two reaction energies (0.13 and 0.28 eV), whose searches probably found different products. The other 2 weren't compared.", "In a random 44 steps with a whole barrier, a harder search from another seed moved that by a mean 0.04 eV (3%), and lowered no highest saddle by over 0.05 eV, but in two it found only a barrier 0.3 or 0.5 eV (5 or 48%) higher. Of eight with a partial or stray path, it lowered one by 1.05 eV (75% of those barriers' mean). Of 11 with no barrier, it gave a saddle in one. ", "Energies are electronic ones, extrapolated to no smearing, with no zero-point, thermal or entropy terms and no spin–orbit coupling. They hold for this slab and coverage, and the slab's size wasn't varied for this case.", "A surface that earlier steps prepared may not be in its lowest form. "], "doubts": ["This is one patch of 1.2 nm² of one glass, whose sites differ from each other and from other patches'. Its top has tetrahedra that share an edge, which may be unusually reactive."], "reacting_bonds": {"mechanism_searched": "The reacting Si atom gains F, and the N atom from which it parts gains H.", "site_and_mechanism": "directly", "bonds_to_form": ["Si71–F100", "N70–H101"], "bonds_to_break": ["F100–H101", "Si71–N70"]}, "outcome": "Two saddles were found on the path.", "values": [{"quantity": "barrier", "definition": "The energy of saddle 1 less that of the adsorbed complex. It's the path's largest rise from a minimum to a later saddle. The path itself starts 0.15 eV above the latter, and no barrier between those two was calculated.", "eV": {"r²SCAN+rVV10": 1.07, "HSE06-D3(BJ)": 1.13, "rev-vdW-DF2": 1.02, "RPBE": 1.12}, "agreement": "The slab's 3 methods with dispersion span 0.11 eV, or 10% of r²SCAN+rVV10's value.", "zero_point_term_to_add_eV": {"r²SCAN+rVV10": -0.06}}, {"quantity": "saddle's energy from the gas", "definition": "The energy of saddle 1 less that of the reactants apart. It's negative where the saddle lies below the gas's level.", "eV": {"r²SCAN+rVV10": 0.61, "HSE06-D3(BJ)": 0.77, "rev-vdW-DF2": 0.65, "RPBE": 1.07}, "agreement": "The slab's 3 methods with dispersion agree on the sign, and span 0.16 eV, or 26% of r²SCAN+rVV10's value. RPBE, without dispersion, has the same sign as r²SCAN+rVV10.", "zero_point_term_to_add_eV": {"r²SCAN+rVV10": 0.01}}, {"quantity": "reverse barrier", "definition": "The energy of saddle 1 less that of the path's end. It's the largest such rise on the way back from the path's end.", "eV": {"r²SCAN+rVV10": 1.37, "HSE06-D3(BJ)": 1.37, "rev-vdW-DF2": 1.3, "RPBE": 1.65}, "agreement": "The slab's 3 methods with dispersion span 0.07 eV, or 5% of r²SCAN+rVV10's value.", "zero_point_term_to_add_eV": {"r²SCAN+rVV10": -0.1}}, {"quantity": "adsorption energy", "definition": "The energy of the adsorbed complex less that of the reactants apart. It's negative where the gas binds, before it reacts. Only places near the reacting sites were searched.", "eV": {"r²SCAN+rVV10": -0.45, "HSE06-D3(BJ)": -0.36, "rev-vdW-DF2": -0.37, "RPBE": -0.06}, "agreement": "The slab's 3 methods with dispersion agree on the sign, and span 0.09 eV, or 20% of r²SCAN+rVV10's value. RPBE, without dispersion, has the same sign as r²SCAN+rVV10.", "zero_point_term_to_add_eV": {"r²SCAN+rVV10": 0.07}}, {"quantity": "reaction energy", "definition": "The energy of the products apart less that of the reactants apart. It's negative where the step releases energy. The surface after was relaxed from this path's end, and may not be in its lowest form.", "eV": {"r²SCAN+rVV10": -0.42, "HSE06-D3(BJ)": -0.26, "rev-vdW-DF2": -0.39, "RPBE": -0.75}, "agreement": "The slab's 3 methods with dispersion agree on the sign, and span 0.16 eV, or 38% of r²SCAN+rVV10's value. RPBE, without dispersion, has the same sign as r²SCAN+rVV10.", "zero_point_term_to_add_eV": {"r²SCAN+rVV10": 0.08}}, {"quantity": "reaction energy before anything leaves", "definition": "The energy of the path's end less that of the reactants apart.", "eV": {"r²SCAN+rVV10": -0.76, "HSE06-D3(BJ)": -0.6, "rev-vdW-DF2": -0.65, "RPBE": -0.58}, "agreement": "The slab's 3 methods with dispersion agree on the sign, and span 0.16 eV, or 21% of r²SCAN+rVV10's value. RPBE, without dispersion, has the same sign as r²SCAN+rVV10.", "zero_point_term_to_add_eV": {"r²SCAN+rVV10": 0.1}}, {"quantity": "desorption energy of what leaves", "definition": "The energy of the products apart less that of the path's end. It includes the surface's relaxation afterwards, and no barrier to it was searched for.", "eV": {"r²SCAN+rVV10": 0.35, "HSE06-D3(BJ)": 0.34, "rev-vdW-DF2": 0.26, "RPBE": -0.17}, "agreement": "The slab's 3 methods with dispersion agree on the sign, and span 0.09 eV, or 26% of r²SCAN+rVV10's value. RPBE, without dispersion, has the opposite sign to r²SCAN+rVV10.", "zero_point_term_to_add_eV": {"r²SCAN+rVV10": -0.02}}], "rate_constants": {"about": "log₁₀ of rates in s⁻¹ over one saddle at one site, by harmonic transition-state theory. Each takes its method's energies, and r²SCAN+rVV10's quantum vibrations of the atoms that the zero-point terms cover, with those under 50 cm⁻¹ raised to that. The spread is that of the methods with dispersion. It isn't the whole error, since tunnelling, other paths, anharmonic motion and the other atoms' entropy are left out. None is given where a barrier is too low for the theory, or from a molecule that the method binds by under 3kT. They haven't been checked against measurements, and aren't rates of growth or etching.", "tables": [{"of": "From the gas over saddle 1. It's for a free site and an ideal gas at 1 Torr, and holds while adsorbed molecules mostly desorb again. None is given where they would mostly fill the site.", "rates": [{"celsius": 25, "log10_per_second": {"r²SCAN+rVV10": -8.0, "HSE06-D3(BJ)": -10.6, "rev-vdW-DF2": -8.7, "RPBE": -15.7}, "spread_in_decades": 2.6}, {"celsius": 250, "log10_per_second": {"r²SCAN+rVV10": -3.8, "HSE06-D3(BJ)": -5.3, "rev-vdW-DF2": -4.1, "RPBE": -8.1}, "spread_in_decades": 1.5}, {"celsius": 600, "log10_per_second": {"r²SCAN+rVV10": -1.4, "HSE06-D3(BJ)": -2.3, "rev-vdW-DF2": -1.7, "RPBE": -4.1}, "spread_in_decades": 0.9}]}, {"of": "From the adsorbed complex over saddle 1. The molecule can desorb instead, so this doesn't rank gases by how readily they react.", "rates": [{"celsius": 25, "log10_per_second": {"r²SCAN+rVV10": -5.2, "HSE06-D3(BJ)": -6.3, "rev-vdW-DF2": -4.5, "RPBE": null}, "spread_in_decades": 1.8}, {"celsius": 250, "log10_per_second": {"r²SCAN+rVV10": 1.9, "HSE06-D3(BJ)": 1.3, "rev-vdW-DF2": 2.3, "RPBE": null}, "spread_in_decades": 1.0}, {"celsius": 600, "log10_per_second": {"r²SCAN+rVV10": 5.6, "HSE06-D3(BJ)": 5.3, "rev-vdW-DF2": 5.9, "RPBE": null}, "spread_in_decades": 0.6}]}, {"of": "Backwards from the path's end over saddle 1. The molecule can desorb instead, so this doesn't rank gases by how readily they react.", "rates": [{"celsius": 25, "log10_per_second": {"r²SCAN+rVV10": -10.1, "HSE06-D3(BJ)": -10.1, "rev-vdW-DF2": -8.9, "RPBE": null}, "spread_in_decades": 1.2}, {"celsius": 250, "log10_per_second": {"r²SCAN+rVV10": -0.9, "HSE06-D3(BJ)": -0.9, "rev-vdW-DF2": -0.2, "RPBE": null}, "spread_in_decades": 0.7}, {"celsius": 600, "log10_per_second": {"r²SCAN+rVV10": 4.0, "HSE06-D3(BJ)": 4.0, "rev-vdW-DF2": 4.4, "RPBE": null}, "spread_in_decades": 0.4}]}]}, "notes": ["The search met a form of the surface 0.04 eV below the one that it began from, and energies count from the lower. A state that doesn't share that form may be too high by about as much.", "A separate search over sites and conformers found no product of this equation alone that lies more than 0.05 eV below this path's."], "states": {"about": "All of these are r²SCAN+rVV10's, unless a key names another method. An atom's number is its place in the cell, and a bonded neighbour is any atom within about 1.3 times the sum of the covalent radii, which at a saddle can be a mere contact. Energies count from the surface before the step, with any arriving gas far away. An imaginary wavenumber is from DFT's curvature along a direction that the optimiser's model gave, so its size is roughly a lower limit. Stiff vibrations are the harmonic ones above 1300 cm⁻¹, of the atoms around the reacting bonds alone. A slab's gap and edges are those of the whole thin slab at its k-points, surface states and underside included, so they aren't the material's own. Where a molecule has no bound empty level, its LUMO is a state of its box. The dipole is the whole cell's, and is positive where its positive end is on top. Bader's charges are from VASP's smooth valence density, in basins that critic2 found, and in tests lay up to 0.23 e from those of our DFT code (about 6% of Si's, and 10% of H's). ", "in_order": [{"state": "the surface before the step", "is": "a minimum", "lengths_Å": {"Si71–N70": 1.68}, "bonded_neighbours_Å": {"N70": "Si71 1.68, Si69 1.72, Si60 1.77", "Si71": "F98 1.57, F95 1.57, F96 1.58, N70 1.68"}, "bader_charges_e": {"N70": -2.32, "Si71": 3.25}, "gap_eV": {"r²SCAN+rVV10": 4.23, "HSE06-D3(BJ)": 5.09}, "band_edges_from_the_vacuum_eV": {"r²SCAN+rVV10": {"highest_filled": -6.4, "lowest_empty": -2.17}, "HSE06-D3(BJ)": {"highest_filled": -7.08, "lowest_empty": -2.0}}, "dipole_e_Å": -0.71}, {"state": "the arriving gas", "is": "a molecule of HF", "lengths_Å": {"F100–H101": 0.92}, "stiff_vibrations_per_cm": [4055], "bonded_neighbours_Å": {"F100": "H101 0.92", "H101": "F100 0.92"}, "bader_charges_e": {"F100": -0.77, "H101": 0.77}, "homo_lumo_gap_eV": {"r²SCAN+rVV10": 9.72, "HSE06-D3(BJ)": 10.73}}, {"state": "the adsorbed complex", "is": "a minimum off the path, the lowest that was found with the gas whole, which may lie at another site", "energy_eV": -0.45, "lengths_Å": {"F100–H101": 0.93, "H101–F98": 1.78, "F100–H87": 2.18}, "stiff_vibrations_per_cm": [3784], "bonded_neighbours_Å": {"H87": "N68 1.01", "F98": "Si71 1.59", "F100": "H101 0.93", "H101": "F100 0.93"}, "bader_charges_e": {"H87": 0.49, "F98": -0.84, "F100": -0.8, "H101": 0.79, "sum over the atoms from the gas": -0.01}, "gap_eV": {"r²SCAN+rVV10": 4.22, "HSE06-D3(BJ)": 5.08}, "dipole_e_Å": -0.66}, {"state": "the path's start", "is": "a minimum", "energy_eV": -0.31, "lengths_Å": {"Si71–F100": 3.21, "N70–H101": 3.29, "F100–H101": 0.93, "Si71–N70": 1.66}}, {"state": "saddle 1", "is": "a saddle", "energy_eV": 0.61, "lengths_Å": {"Si71–F100": 2.03, "N70–H101": 1.25, "F100–H101": 1.18, "Si71–N70": 1.78}, "angles_deg": {"H101–F100–Si71": 69, "N70–Si71–F100": 73, "F100–H101–N70": 138, "Si71–N70–H101": 78}, "imaginary_wavenumber_per_cm": 699, "stiff_vibrations_per_cm": [1796], "bonded_neighbours_Å": {"N70": "H101 1.25, Si69 1.75, Si71 1.78, Si60 1.83", "Si71": "F95 1.57, F98 1.58, F96 1.62, F100 2.03, N70 1.78", "F100": "H101 1.18, Si71 2.03", "H101": "F100 1.18, N70 1.25"}, "bader_charges_e": {"N70": -2.21, "Si71": 3.26, "F100": -0.78, "H101": 0.6}, "gap_eV": {"r²SCAN+rVV10": 4.25, "HSE06-D3(BJ)": 5.08}, "dipole_e_Å": -0.9}, {"state": "intermediate 1", "is": "a minimum", "energy_eV": -0.09, "lengths_Å": {"Si71–F100": 1.65, "N70–H101": 1.03, "F100–H101": 2.03, "Si71–N70": 1.9}}, {"state": "saddle 2", "is": "a saddle", "energy_eV": -0.02, "lengths_Å": {"Si71–F100": 1.64, "N70–H101": 1.02, "F100–H101": 1.92, "Si71–N70": 1.98}, "angles_deg": {"H101–F100–Si71": 80, "N70–Si71–F100": 82, "F100–H101–N70": 103, "Si71–N70–H101": 94}, "stiff_vibrations_per_cm": [3375], "bonded_neighbours_Å": {"N70": "H101 1.02, Si69 1.77, Si60 1.87, Si71 1.98", "Si71": "F95 1.60, F98 1.60, F100 1.64, F96 1.65, N70 1.98", "F100": "Si71 1.64", "H101": "N70 1.02"}, "bader_charges_e": {"N70": -2.02, "Si71": 3.27, "F100": -0.84, "H101": 0.48}, "gap_eV": {"r²SCAN+rVV10": 4.26, "HSE06-D3(BJ)": 5.08}, "dipole_e_Å": -1.09}, {"state": "the path's end", "is": "a minimum", "energy_eV": -0.76, "lengths_Å": {"Si71–F100": 1.56, "N70–H101": 1.01, "F100–H101": 2.7, "Si71–N70": 3.9}, "stiff_vibrations_per_cm": [3545], "bonded_neighbours_Å": {"N70": "H101 1.01, Si69 1.71, Si60 1.75", "Si71": "F95 1.56, F98 1.56, F100 1.56, F96 1.56", "F100": "Si71 1.56", "H101": "N70 1.01"}, "bader_charges_e": {"N70": -2.0, "Si71": 3.3, "F100": -0.83, "H101": 0.47}, "gap_eV": {"r²SCAN+rVV10": 4.18, "HSE06-D3(BJ)": 5.03}, "dipole_e_Å": -0.24}, {"state": "the surface after the step", "is": "a minimum", "lengths_Å": {"N70–H101": 1.01}, "stiff_vibrations_per_cm": [3563], "bonded_neighbours_Å": {"N70": "H101 1.01, Si69 1.71, Si60 1.74", "H101": "N70 1.01"}, "bader_charges_e": {"N70": -2.0, "H101": 0.47}, "gap_eV": {"r²SCAN+rVV10": 4.21, "HSE06-D3(BJ)": 5.07}, "band_edges_from_the_vacuum_eV": {"r²SCAN+rVV10": {"highest_filled": -5.72, "lowest_empty": -1.52}, "HSE06-D3(BJ)": {"highest_filled": -6.4, "lowest_empty": -1.34}}, "dipole_e_Å": -0.28}, {"state": "the leaving gas", "is": "a molecule of SiF₄", "lengths_Å": {"Si71–F100": 1.56}, "bonded_neighbours_Å": {"Si71": "F98 1.56, F96 1.56, F95 1.56, F100 1.56", "F100": "Si71 1.56"}, "bader_charges_e": {"Si71": 3.3, "F100": -0.82}, "homo_lumo_gap_eV": {"r²SCAN+rVV10": 10.5, "HSE06-D3(BJ)": 11.51}}]}, "structures": {"about": "Positions in Å of the reacting groups and the atoms that hold them, with the vacuum along +z. The minima and saddles are r²SCAN+rVV10's. The slab is periodic in its plane, so two bonded atoms may be printed a cell apart.", "the path's start": "Si60 4.49 10.63 12.24; Si69 2.20 9.28 12.91; N70 3.29 10.46 13.54; Si71 3.12 11.18 15.03; F95 3.62 10.26 16.23; F96 1.64 11.58 15.37; F98 3.99 12.49 15.15; F100 6.14 10.11 15.30; H101 5.49 9.99 15.95", "saddle 1": "Si60 4.50 10.63 12.22; Si69 2.20 9.25 12.92; N70 3.34 10.37 13.62; Si71 2.96 11.29 15.09; F95 2.43 10.53 16.36; F96 1.58 11.99 14.64; F98 3.83 12.60 15.29; F100 4.67 10.25 15.46; H101 4.18 9.92 14.44", "saddle 2": "Si60 4.51 10.63 12.22; Si69 2.19 9.24 12.93; N70 3.39 10.31 13.68; Si71 2.88 11.34 15.30; F95 2.02 11.29 16.64; F96 1.55 11.76 14.42; F98 3.69 12.71 15.15; F100 4.05 10.40 15.96; H101 3.99 9.66 14.19", "the path's end": "Si60 4.48 10.64 12.25; Si69 2.19 9.33 12.92; N70 3.25 10.55 13.49; Si71 0.61 11.87 16.03; F95 0.07 12.56 17.32; F96 -0.58 11.24 15.25; F98 1.33 12.93 15.13; F100 1.65 10.78 16.44; H101 3.48 10.57 14.47"}, "run_times": ["search for the lowest product with the learned potential PET-MAD and D3(BJ), 3 runs (97 to 101 atoms): 284 to 396 s each on 16 vCPUs (AMD EPYC, Intel Xeon).", "r²SCAN+rVV10 relaxation in VASP, with the learned potential PET-MAD choosing the steps, 2 runs (95 to 97 atoms): 328 to 342 s each on 16 vCPUs (AMD EPYC).", "r²SCAN+rVV10 single point in VASP, after a rough start in RPBE, 19 runs (95 to 101 atoms): 145 to 576 s each on 32 vCPUs (AMD EPYC, Intel Xeon).", "r²SCAN+rVV10 relaxation of a molecule in VASP, with the learned potential PET-MAD choosing the steps, 3 runs (2 to 5 atoms): 112 to 136 s each on 8 vCPUs (AMD EPYC).", "r²SCAN+rVV10 single point of a molecule in VASP, after a rough start in RPBE, 3 runs (2 to 5 atoms): 82 to 116 s each on 8 vCPUs (AMD EPYC).", "r²SCAN+rVV10 relaxation in VASP, with the learned potential PET-MAD choosing the steps, 10 runs (96 to 101 atoms): 197 to 583 s each on 32 vCPUs (AMD EPYC, Intel Xeon).", "relaxations with the learned potential PET-MAD and D3(BJ) (99 atoms): 523 s on 8 vCPUs (AMD EPYC).", "search for the step's paths with the learned potential PET-MAD and D3(BJ) (101 atoms): 1,655 s on 16 vCPUs (AMD EPYC).", "starts for a second search with the learned potential PET-MAD and D3(BJ) (101 atoms): 529 s on 8 vCPUs (AMD EPYC).", "searches for saddles and their ends with a learned potential, and not DFT (101 atoms): 85 s on one shared H100.", "single points on a second search's paths with the learned potential PET-MAD and D3(BJ) (101 atoms): 223 s on 4 vCPUs (Intel Xeon).", "r²SCAN+rVV10 search for saddles and their ends in VASP, with the learned potential PET-MAD choosing the steps (101 atoms): 5,090 s on 32 vCPUs (AMD EPYC).", "r²SCAN+rVV10 relaxation in VASP, by BFGS steps, 2 runs (99 to 101 atoms): 709 to 966 s each on 32 vCPUs (AMD EPYC).", "first guesses at the step's saddles with the learned potential PET-MAD and D3(BJ) (101 atoms): 442 s on 16 vCPUs (AMD EPYC).", "relaxations with a learned potential, and not DFT (96 atoms): 17 s on one shared H100.", "checks of the proposed structures with the learned potential PET-MAD and D3(BJ) (101 atoms): 64 s on 8 vCPUs (AMD EPYC).", "rev-vdW-DF2 single point of a molecule in VASP, after a rough start in RPBE, 2 runs (2 to 5 atoms): 32 to 34 s each on 8 vCPUs (AMD EPYC).", "RPBE single point of a molecule in VASP, after a rough start in RPBE, 2 runs (2 to 5 atoms): 15 to 20 s each on 8 vCPUs (AMD EPYC).", "HSE06-D3(BJ) single point of a molecule in VASP, after a rough start in RPBE, 2 runs (2 to 5 atoms): 27 to 30 s each on 8 vCPUs (AMD EPYC).", "rev-vdW-DF2 single point in VASP, after a rough start in RPBE, 6 runs (96 to 101 atoms): 92 to 180 s each on 16 vCPUs (AMD EPYC).", "RPBE single point in VASP, after a rough start in RPBE, 6 runs (96 to 101 atoms): 77 to 751 s each on 16 vCPUs (AMD EPYC, Intel Xeon).", "HSE06-D3(BJ) single point in VASP, after a rough start in RPBE, 6 runs (96 to 101 atoms): 172 to 259 s each on 32 vCPUs (AMD EPYC, Intel Xeon).", "r²SCAN+rVV10 force constants by finite differences in VASP, 6 runs (96 to 101 atoms): 1,433 to 3,230 s each on 32 vCPUs (AMD EPYC, Intel Xeon).", "r²SCAN+rVV10 force constants by finite differences in VASP, 2 runs (2 to 5 atoms): 263 to 644 s each on 8 vCPUs (AMD EPYC)."]}